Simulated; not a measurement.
{"material": "amorphous SiO₂/largely crystalline HfO₂ with an oxide layer of 75% La and 25% Sm", "family": "dipole layers between amorphous silica and largely crystalline hafnia", "design": {"dopant": "La", "codopant": "Sm", "share": 25}, "added_cations_1e14_per_cm2": {"La": 5.44, "Sm": 1.81}, "method": "Learned potentials made this structure. NEP89 quenched the two films, and PET-MAD relaxed them, and then, with every mass set to 25 u, melted the middle of the stack at 5000 K, held it at 3200 K for 4.5 ps, cooled it to 1400 K in 9 ps and then to 100 K, and relaxed it. r²SCAN in our DFT code at 500 eV (PAW, Γ point, dipole correction) then relaxed it for up to 12 steps, towards 0.12 eV/Å. Atoms tagged 0 stayed where the potentials put them, and those tagged 2 moved as one body. The undoped stacks' and crystalline oxides' values were calculated beforehand in our DFT code, with the same PAW files. A threshold shift is the vacuum step of a blank, which is the same stack with a layer of HfO₂, less this stack's. The learned potential is poor for open 4f shells, so it melted Y in place of Sm, and only the DFT relaxation tells the two apart. There Sm is trivalent, with its 4f electrons held in the core, so their levels are left out of the gap.", "check_against_measurements": "This method missed its check: for six elements, differences between mean shifts were 0.32 V off, where 0.25 was allowed and predicting no change gives 0.44. That supports a large change's direction, and not its size. The other quantities are unchecked. No measured shift was compared for Sm.", "limits": "There is no silicon channel, gate metal or fixed charge, and the layer was put at the interface by hand. The potentials have no explicit long-range electrostatics. PET-MAD's energies favour large dipoles more than r²SCAN's do, so it probably exaggerates differences between layers. The slab's free faces can set its gap. The melt's height is fixed by an assumed volume for each oxide, which the added thickness mostly repeats.", "note": "This is one small glass. Its step scatters from glass to glass by 0.6 to 1.2 V, depending on the layer, so only the mean of many is a prediction. A state's shares are as our DFT code divides it among the atoms, and another division would give other shares.", "caution": "Some of these results are doubtful; see the notes after them.", "zero_of_the_shifts": "The blank only adds HfO₂ to HfO₂, which should shift nothing, yet its vacuum step lies 0.26 ± 0.05 V from that of the stack with no layer, for an unknown cause. So the zero of these shifts is unsure by about that much, and those from the blank were mostly more negative than the measured ones.", "threshold_shift_of_all_cells_V": {"mean": -0.629, "standard_error": 0.072, "cells": 127, "mean_from_the_stack_with_no_layer": -0.373}, "r2SCAN": {"vacuum_step_hafnia_less_silica_eV": -1.227, "slab_gap_eV": 4.32, "highest_filled_state_shares": {"Si": 0.01, "O": 0.94, "Hf": 0.02, "La": 0.01, "Sm": 0.01}, "lowest_empty_state_shares": {"Si": 0.03, "O": 0.28, "Hf": 0.13, "La": 0.56, "Sm": 0.0}, "threshold_shift_V": -0.685, "largest_force_left_eV_per_angstrom": 0.064, "dopants": {"La": {"effective_coordination_number": 5.44, "oxygen_bond_angstrom": 2.424, "share_of_its_oxygens_on_Si": 0.47, "share_of_its_oxygens_on_Hf": 0.63}, "Sm": {"effective_coordination_number": 5.45, "oxygen_bond_angstrom": 2.3, "share_of_its_oxygens_on_Si": 0.58, "share_of_its_oxygens_on_Hf": 0.42}}, "Si_O_Si_bridges": 40, "oxygens_on_one_Si": 15, "O_O_bonds": 0}, "structure_from_the_learned_potentials": {"cell_angstrom": [10.5, 10.5, 29.0], "elements": "Si Si O O O O Si Si O Si Si Si O O Si O O O O O Si Si Si O Si Si O O Si Si O Si O O O O O Si Si O O O O O O O O O O O Si O Si O O O Si O O O Si O O O O O O O O Si Si O O O O O O O O Hf Hf O Hf Hf O O Hf O O Hf Hf O O O Hf O O O O O O O Hf O O Hf Hf Hf Hf O O Hf Hf O O O Hf Hf O O O O O O Hf O O Hf Hf O O O O Hf O O Hf O O O Hf O Hf O La O O Sm O La O O O La La O O La La O O O Sm O", "tags": "01010001011101111101010101100000111011110001101110110101101000011001101012222211222222211221121212121111111222211221222111212212121221111122111111111111111111111111", "positions_angstrom": [[0.085, 1.847, 6.134], [1.154, 8.312, 9.25], [5.733, 1.923, 8.797], [0.022, 8.535, 15.406], [9.48, 2.924, 5.503], [9.494, 8.159, 6.074], [8.336, 3.964, 6.13], [9.943, 0.665, 12.845], [6.788, 7.422, 5.844], [2.856, 2.927, 11.127], [6.874, 1.76, 9.959], [2.135, 10.371, 11.631], [6.843, 3.628, 5.555], [5.278, 6.281, 11.857], [4.194, 6.858, 10.89], [1.504, 3.835, 11.421], [3.881, 3.27, 12.321], [8.668, 10.478, 12.169], [8.656, 5.58, 6.025], [6.939, 8.626, 12.347], [0.212, 9.227, 6.425], [4.534, 3.153, 13.839], [4.4, 2.756, 8.402], [10.177, 2.045, 12.056], [8.275, 7.118, 6.506], [8.714, 7.399, 9.642], [0.833, 10.325, 12.621], [4.267, 8.167, 5.063], [3.259, 9.254, 5.813], [3.869, 7.798, 8.181], [1.657, 8.867, 5.702], [5.261, 3.991, 5.816], [3.446, 3.575, 14.945], [9.596, 4.587, 12.257], [0.258, 4.513, 18.083], [4.216, 2.88, 5.191], [8.045, 6.272, 10.527], [4.024, 0.219, 13.987], [8.004, 7.75, 13.284], [3.573, 3.304, 9.705], [1.594, 2.156, 5.585], [10.28, 0.24, 5.938], [2.362, 7.375, 8.609], [4.691, 7.706, 9.611], [9.543, 0.811, 14.404], [8.092, 7.309, 8.126], [8.34, 1.589, 9.233], [2.382, 1.37, 11.038], [6.884, 3.005, 10.959], [3.715, 9.208, 7.383], [10.375, 3.487, 11.391], [8.29, 8.91, 10.078], [5.203, 6.975, 5.742], [3.497, 10.055, 12.514], [8.313, 3.641, 7.71], [6.558, 0.314, 10.701], [7.588, 9.709, 11.266], [0.012, 2.103, 7.736], [10.405, 7.382, 9.78], [4.516, 6.73, 7.182], [3.172, 1.799, 5.862], [5.078, 5.465, 5.116], [3.427, 1.845, 7.473], [1.805, 9.309, 10.41], [9.969, 3.559, 9.828], [3.462, 0.288, 5.306], [4.916, 3.97, 7.428], [2.697, 6.706, 11.25], [5.071, 9.668, 14.677], [9.313, 2.744, 8.604], [9.024, 8.184, 15.913], [0.502, 9.185, 8.044], [0.794, 5.756, 14.918], [4.317, 4.241, 22.124], [1.84, 2.486, 23.882], [4.649, 5.991, 23.936], [9.899, 2.484, 23.937], [1.84, 5.988, 23.883], [5.55, 2.613, 20.017], [9.477, 6.036, 18.6], [3.206, 9.488, 22.409], [7.089, 9.49, 23.881], [5.794, 7.737, 23.511], [0.543, 4.233, 23.512], [4.317, 0.739, 22.125], [1.789, 7.739, 21.924], [0.542, 7.734, 23.511], [5.665, 9.114, 19.1], [0.352, 7.692, 18.163], [0.545, 0.734, 23.512], [8.457, 9.487, 22.409], [2.521, 0.933, 18.208], [5.692, 6.043, 19.549], [9.569, 0.735, 22.124], [4.13, 2.482, 18.628], [7.039, 7.734, 21.924], [2.696, 7.538, 14.132], [1.84, 9.486, 23.882], [7.897, 1.761, 17.229], [7.091, 5.99, 23.884], [5.367, 6.413, 16.441], [2.706, 0.696, 14.736], [6.838, 4.214, 19.717], [5.926, 4.007, 13.981], [8.22, 2.666, 20.057], [1.772, 7.636, 19.818], [1.547, 4.296, 19.81], [3.206, 5.99, 22.41], [5.792, 0.737, 23.512], [4.648, 9.487, 23.936], [7.087, 2.486, 23.881], [3.802, 9.673, 18.263], [1.709, 7.458, 15.81], [9.9, 5.985, 23.934], [1.789, 4.237, 21.926], [10.182, 0.627, 18.47], [8.456, 2.484, 22.41], [8.456, 5.985, 22.409], [4.646, 2.491, 23.937], [8.209, 9.455, 20.296], [5.453, 4.045, 17.924], [8.202, 7.656, 18.564], [9.567, 4.233, 22.125], [7.93, 8.598, 14.727], [3.206, 2.49, 22.409], [7.039, 0.736, 21.925], [2.885, 2.469, 20.291], [5.791, 4.238, 23.513], [9.554, 2.685, 18.151], [7.037, 4.239, 21.926], [8.198, 5.848, 20.289], [1.789, 0.74, 21.924], [9.568, 7.736, 22.122], [6.766, 7.684, 19.887], [0.382, 2.605, 19.818], [2.874, 4.038, 18.197], [9.563, 9.222, 18.806], [5.049, 0.839, 17.84], [4.318, 7.739, 22.123], [9.899, 9.485, 23.936], [1.373, 0.805, 19.868], [3.434, 7.664, 18.63], [4.184, 5.805, 18.067], [2.579, 9.126, 16.701], [7.357, 0.517, 15.436], [0.194, 2.518, 16.492], [2.952, 5.843, 20.231], [1.663, 4.162, 16.096], [7.28, 6.361, 13.735], [0.938, 0.368, 16.019], [0.551, 9.372, 20.132], [5.029, 1.554, 13.921], [8.178, 4.445, 18.078], [6.866, 0.773, 19.44], [0.809, 6.334, 12.684], [8.702, 9.5, 16.871], [2.663, 6.034, 16.76], [7.016, 4.969, 15.988], [4.924, 7.405, 14.224], [2.995, 9.669, 20.156], [9.479, 7.651, 12.754], [0.417, 6.043, 20.089], [7.238, 4.884, 11.92], [8.841, 6.646, 16.388]]}, "structure_after_r2SCAN": {"cell_angstrom": [10.5, 10.5, 29.0], "elements": "Si Si O O O O Si Si O Si Si Si O O Si O O O O O Si Si Si O Si Si O O Si Si O Si O O O O O Si Si O O O O O O O O O O O Si O Si O O O Si O O O Si O O O O O O O O Si Si O O O O O O O O Hf Hf O Hf Hf O O Hf O O Hf Hf O O O Hf O O O O O O O Hf O O Hf Hf Hf Hf O O Hf Hf O O O Hf Hf O O O O O O Hf O O Hf Hf O O O O Hf O O Hf O O O Hf O Hf O La O O Sm O La O O O La La O O La La O O O Sm O", "tags": "01010001011101111101010101100000111011110001101110110101101000011001101012222211222222211221121212121111111222211221222111212212121221111122111111111111111111111111", "positions_angstrom": [[0.085, 1.847, 6.134], [1.167, 8.312, 9.238], [5.733, 1.923, 8.797], [0.098, 8.443, 15.129], [9.48, 2.924, 5.503], [9.494, 8.159, 6.074], [8.336, 3.964, 6.13], [9.934, 0.65, 12.752], [6.788, 7.422, 5.844], [2.942, 2.892, 11.125], [6.884, 1.686, 9.916], [2.169, 10.351, 11.619], [6.843, 3.628, 5.555], [5.277, 6.211, 11.815], [4.211, 6.804, 10.846], [1.591, 3.783, 11.434], [4.033, 3.208, 12.271], [8.647, 10.497, 12.071], [8.656, 5.58, 6.025], [6.902, 8.62, 12.255], [0.212, 9.227, 6.425], [4.844, 3.043, 13.702], [4.4, 2.756, 8.402], [10.21, 2.025, 11.977], [8.275, 7.118, 6.506], [8.76, 7.402, 9.611], [0.85, 10.322, 12.597], [4.267, 8.167, 5.063], [3.259, 9.254, 5.813], [3.869, 7.798, 8.181], [1.657, 8.867, 5.702], [5.261, 3.991, 5.816], [3.937, 3.612, 14.886], [9.707, 4.584, 12.225], [0.497, 4.39, 17.853], [4.216, 2.88, 5.191], [8.097, 6.263, 10.461], [4.079, 0.201, 13.929], [7.956, 7.74, 13.184], [3.593, 3.318, 9.694], [1.594, 2.156, 5.585], [10.28, 0.24, 5.938], [2.362, 7.375, 8.609], [4.701, 7.704, 9.601], [9.535, 0.791, 14.302], [8.092, 7.309, 8.126], [8.356, 1.562, 9.196], [2.462, 1.338, 11.028], [6.904, 2.869, 10.964], [3.715, 9.208, 7.383], [10.463, 3.474, 11.359], [8.361, 8.913, 10.031], [5.203, 6.975, 5.742], [3.516, 9.995, 12.504], [8.313, 3.641, 7.71], [6.526, 0.225, 10.584], [7.586, 9.682, 11.186], [0.012, 2.103, 7.736], [10.442, 7.36, 9.759], [4.516, 6.73, 7.182], [3.172, 1.799, 5.862], [5.078, 5.465, 5.116], [3.427, 1.845, 7.473], [1.819, 9.296, 10.403], [9.998, 3.564, 9.812], [3.462, 0.288, 5.306], [4.916, 3.97, 7.428], [2.712, 6.635, 11.16], [5.027, 9.627, 14.71], [9.313, 2.744, 8.604], [9.112, 8.146, 15.709], [0.502, 9.185, 8.044], [0.914, 5.65, 14.772], [4.591, 4.147, 21.841], [2.115, 2.392, 23.599], [4.924, 5.896, 23.653], [10.173, 2.389, 23.653], [2.115, 5.894, 23.6], [5.803, 2.514, 19.732], [9.721, 5.926, 18.342], [3.481, 9.393, 22.126], [7.364, 9.395, 23.597], [6.069, 7.642, 23.227], [0.817, 4.139, 23.228], [4.591, 0.644, 21.842], [2.063, 7.644, 21.64], [0.816, 7.64, 23.227], [5.924, 9.024, 18.799], [0.608, 7.582, 17.849], [0.819, 0.64, 23.229], [8.732, 9.392, 22.126], [2.803, 0.859, 17.928], [5.961, 5.948, 19.301], [9.843, 0.641, 21.841], [4.402, 2.385, 18.327], [7.314, 7.64, 21.64], [2.685, 7.512, 14.009], [2.115, 9.392, 23.599], [8.098, 1.679, 17.087], [7.365, 5.895, 23.6], [5.546, 6.388, 16.273], [2.816, 0.888, 14.618], [7.087, 4.122, 19.455], [6.314, 3.743, 13.81], [8.487, 2.576, 19.821], [2.04, 7.546, 19.531], [1.8, 4.187, 19.54], [3.48, 5.896, 22.126], [6.066, 0.643, 23.228], [4.923, 9.393, 23.653], [7.361, 2.392, 23.598], [4.044, 9.598, 17.933], [1.737, 7.337, 15.725], [10.174, 5.89, 23.651], [2.064, 4.143, 21.643], [10.455, 0.52, 18.235], [8.73, 2.39, 22.127], [8.731, 5.891, 22.126], [4.921, 2.396, 23.654], [8.466, 9.366, 20.031], [5.701, 3.974, 17.676], [8.476, 7.56, 18.338], [9.841, 4.139, 21.842], [7.938, 8.596, 14.619], [3.481, 2.395, 22.126], [7.313, 0.642, 21.642], [3.163, 2.366, 20.012], [6.066, 4.144, 23.229], [9.789, 2.584, 17.947], [7.311, 4.144, 21.643], [8.471, 5.737, 20.021], [2.064, 0.645, 21.641], [9.842, 7.642, 21.839], [7.007, 7.606, 19.608], [0.652, 2.497, 19.583], [3.12, 3.924, 17.944], [9.829, 9.12, 18.573], [5.336, 0.753, 17.494], [4.592, 7.645, 21.839], [10.173, 9.39, 23.652], [1.663, 0.706, 19.59], [3.711, 7.601, 18.377], [4.392, 5.713, 17.854], [2.682, 9.039, 16.494], [7.349, 0.498, 15.329], [0.366, 2.381, 16.273], [3.224, 5.742, 19.934], [1.917, 3.982, 15.821], [7.242, 6.365, 13.666], [1.003, 0.245, 15.772], [0.836, 9.253, 19.866], [5.21, 1.418, 13.765], [8.425, 4.348, 17.824], [7.119, 0.673, 19.181], [0.822, 6.418, 12.595], [8.901, 9.448, 16.706], [2.844, 5.961, 16.579], [7.174, 4.903, 15.788], [4.903, 7.371, 14.172], [3.276, 9.607, 19.855], [9.417, 7.649, 12.628], [0.689, 5.966, 19.806], [7.327, 4.8, 11.85], [8.978, 6.594, 16.15]]}, "notes_on_the_results": {"known_limit": "Where our DFT code holds a lanthanide's 4f shell in the core, it uses pslibrary's PAW files with an added f projector. That projector was set by agreement with VASP, so a repeat in VASP isn't wholly independent. "}, "run_times": ["melt and quench of 2 cells with the learned potential PET-MAD, 64 runs (164 atoms): 2,258 to 6,462 s each on 4 vCPUs (AMD EPYC, Intel Xeon).", "r²SCAN relaxation in our DFT code, 128 runs (164 atoms): 135 to 974 s each on 16 vCPUs (AMD EPYC, Intel Xeon).", "HSE06 single point in our DFT code, 4 runs (164 atoms): 419 to 680 s each on 16 vCPUs (AMD EPYC, Intel Xeon)."]}